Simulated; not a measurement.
{"formula": "CuRh2S4", "space_group": "Fd-3m", "property": "sound speeds, the Debye temperature, and rough estimates of the thermal conductivity", "method": {"name": "Christoffel's equation for sound, starting from the crystal as relaxed in optB86b-vdW", "program": "VASP 6.6.1", "run_in": "optB86b-vdW", "by_quantity": ["Debye temperature, longitudinal speed of sound, transverse speed of sound: optB86b-vdW, from the elastic constants"], "in_general": "The elastic constants, from strained cells in the ground state's own method, give the speeds and the Debye temperature. Cahill's model gives the conductivity of a glass, and Slack's formula a rough one for the crystal, with no scattering calculated and the anharmonicity guessed from Poisson's ratio. In our test on 51 measured crystals, with r²SCAN's elastic constants, Slack's was typically off by a factor of 2.6, either way. The ground state's own program gives the stresses. Our own scripts fit the elastic constants to them, and apply the published formulas."}, "structure": {"origin_choice": 2, "cell": {"a": 9.81}, "sites": [["Cu", "8a", 0.125, 0.125, 0.125], ["Rh", "16d", 0.5, 0.5, 0.5], ["S", "32e", 0.259, 0.259, 0.259]], "relaxed_in": "optB86b-vdW", "starting_structure": "a measured one from the Crystallography Open Database"}, "values": {"longitudinal_sound_speed_of_a_polycrystal_in_km/s": 5.37, "shear_sound_speed_of_a_polycrystal_in_km/s": 2.43, "Debye_mean_of_the_sound_speeds_in_km/s": 2.74, "highest_sound_speed_in_any_direction_in_km/s": 5.52, "lowest_sound_speed_in_any_direction_in_km/s": 2.29, "acoustic_impedance_of_a_polycrystal_in_MRayl": 30.1, "Debye_temperature_from_the_elastic_constants_in_K": 318, "least_lattice_thermal_conductivity_at_300_K_by_Cahill's_model_in_W/(m_K)": 0.78, "lattice_thermal_conductivity_at_300_K_by_Slack's_formula_in_W/(m_K)": null}, "notes_on_the_results": {"notes": ["Sound, from the elastic constants by VASP's optB86b-vdW: in a polycrystal 5.37 km/s lengthwise and 2.43 in shear, from a bulk modulus of 117 GPa, a shear modulus of 33.1 GPa and a density of 5.59 g/cm³. Its acoustic impedance is 30.1 MRayl.", "The three waves' speeds in km/s are 5.52, 2.29 and 2.29 along a. Over all directions they range from 2.29 to 5.52.", "Debye temperature: 318 K, from a mean speed of 2.74 km/s, which is over the single crystal's directions and weights the slowest waves most.", "Cahill's model gives 0.78 W/(m K) at 300 K for the conductivity that its lattice would have as a glass, which is roughly the least that it could have.", "In optB86b-vdW it is a metal, whose electrons carry and scatter heat, so Slack's estimate is left out."]}, "run_times": {"this_calculation": ["The learned potential PET-OMat, finite-difference Hessian to precondition DFT's relaxation, 2 runs (14 atoms): 10 to 11 s each on 4 vCPUs (Intel Xeon).", "VASP, optB86b-vdW relaxation in a fixed cell for the elastic constants, 2 runs (14 atoms, 9×9×9 k-mesh, 3 steps): 15 to 17 min each on 16 vCPUs (Intel Xeon).", "Together these used 8.4 vCPU-hours."]}}